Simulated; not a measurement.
{"formula": "CoAsTe", "space_group": "Pmn2_1", "property": "electric field gradients and quadrupole couplings", "method": {"name": "r²SCAN", "program": "dft", "known_error": "In our tests on 74 crystals, 83 quadrupole couplings of various elements lay typically 10% from the measured ones, and within 25% four times in five, though small ones can be far off."}, "notes": ["The gradients are for atoms at rest. Vzz is the tensor's principal value of largest size. A coupling is the size of eQVzz/h, for the isotope's tabulated quadrupole moment Q (Stone, IAEA, INDC(NDS)-0833, 2021).", "Spin–orbit coupling is left out, which can move the gradients at and beside Te. In our tests it moved some heavy elements' by next to nothing, and Bi's in Bi₂Se₃ by over half."], "caution": "Some of these results are doubtful; see the notes after them.", "structure": {"cell": {"a": 3.726, "b": 4.959, "c": 5.983}, "sites": [["Co", "2a", 0, 0.232, 0], ["As", "2a", 0, 0.0276, 0.36], ["Te", "2a", 0, 0.4602, 0.6264]], "relaxed_in": "r²SCAN", "starting_structure": "a calculated one from the Alexandria database"}, "values": {"sites": {"Co": {"Vzz_1e21_V_per_m2": -1.19, "asymmetry": 0.96, "isotope": "59Co", "quadrupole_coupling_size_MHz": 12.1, "highest_NQR_line_MHz": 2.33}, "As": {"Vzz_1e21_V_per_m2": 20.2, "asymmetry": 0.06, "Vzz_axis": "at 81° to its shortest bond (to Co)", "isotope": "75As", "quadrupole_coupling_size_MHz": 152, "highest_NQR_line_MHz": 75.9}, "Te": {"Vzz_1e21_V_per_m2": 19.2, "asymmetry": 0.7}}}, "ground_state": {"method": "r²SCAN", "program": "dft", "energy_above_hull_meV_per_atom": 15, "magnetic_order": "none"}, "notes_on_the_results": {"notes": ["Among the atoms of As, Vzz lies along 2 different directions.", "By Löwdin's projections, As's p orbital along the axis of Vzz holds 0.99 electrons, and the two across it 1.27 each on average. These counts move charge from anions to cations, so they compare only between sites with like neighbours, and to about 0.03 electron. In our tests such counts followed large changes of a gradient, but not always those of about 10%.", "At Co and Te, a coarser mesh of k-points may change the gradient by up to a quarter, or by 0.04 × 10²¹ V/m² where it is small.", "Where the asymmetry is near 1, Vzz's sign and axis say little.", "The remaining notes are on the crystal's structure and ground state.", "Another structure of this formula, one built by analogy with a form of CoAsSe, in space group Pbca, lies 15 meV per atom below the crystal."]}, "run_times": {"this_property": ["r²SCAN single point with electric field gradients (6 atoms, 3,456 k-points): 37 s on 16 vCPUs (Intel Xeon).", "r²SCAN single point with electric field gradients (6 atoms, 1,664 k-points): 1.7 min on 4 vCPUs (Intel Xeon).", "r²SCAN single point (6 atoms, 756 k-points): 72 s on 4 vCPUs (Intel Xeon).", "Together these used 21 vCPU-minutes."]}}